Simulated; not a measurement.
{"formula": "CuAg12In3", "space_group": "P4/mmm", "property": "plasma frequency and Fermi velocity", "method": {"name": "r²SCAN", "program": "The DFT code and BoltzTraP2 26.3.1", "known_error": "In our tests on 28 metals, its plasma frequencies missed the measured ones by 13% in the median and were mostly too high, most of all in the magnets Fe and FeSn, at 1.7 and 2.6 times the measured."}, "notes": ["BoltzTraP2 interpolated the bands from 3312 irreducible k-points. The sums over the Fermi surface are at 300 K, without spin–orbit coupling. The plasma frequency is Drude's, unscreened. All electrons are taken to have one mean free path λ, which isn't calculated. Correlations that make electrons heavier are left out."], "values": {"plasma_frequency_eV": 7.47, "rms_fermi_velocity_1e5_m_per_s": 11.8, "resistivity_times_mean_free_path_1e-16_ohm_m2": 10.8, "lowest_plasma_frequency_eV": 7.09, "highest_plasma_frequency_eV": 7.65, "resistivity_times_mean_free_path_along_best_axis_1e-16_ohm_m2": 10.1, "resistivity_times_mean_free_path_along_worst_axis_1e-16_ohm_m2": 12.4}, "structure": {"cell": {"a": 4.17, "c": 16.317}, "sites": [["Cu", "1a", 0, 0, 0], ["Ag", "1c", 0.5, 0.5, 0], ["Ag", "1d", 0.5, 0.5, 0.5], ["Ag", "2h", 0.5, 0.5, 0.2426], ["Ag", "4i", 0, 0.5, 0.1141], ["Ag", "4i", 0, 0.5, 0.3711], ["In", "1b", 0, 0, 0.5], ["In", "2g", 0, 0, 0.2417]], "relaxed_in": "r²SCAN", "starting_structure": "a calculated one from the Alexandria database"}, "ground_state": {"method": "r²SCAN", "program": "dft", "energy_above_hull_meV_per_atom": 35, "magnetic_order": "none"}, "notes_on_the_results": {"notes": ["The plasma frequency is 7.65 eV in the ab plane and 7.09 along c, with a root mean square of 7.47. On their own k-mesh, these sums have 0.27 states per eV and atom at the Fermi level.", "The resistivity times λ is 10.1 × 10⁻¹⁶ Ω m² in the ab plane and 12.4 along c, with a harmonic mean of 10.8."]}, "run_times": {"this_property": ["r²SCAN single point with band energies, 18 runs (16 atoms, 196 k-points): from 14 s (bands at 40 k-points) to 2.2 min (bands at 552 k-points) on 16 vCPUs, summing to 14 min.", "BoltzTraP2, band interpolation and Boltzmann transport, 5 runs (16 atoms, 10 bands): from 9 s (40 irreducible k-points) to 21 s (1,224 irreducible k-points) on 4 vCPUs (AMD EPYC), summing to 72 s.", "BoltzTraP2, band interpolation and Boltzmann transport (16 atoms, 10 bands, 3,312 irreducible k-points): 91 s on 32 vCPUs (AMD EPYC).", "Together these used 4.6 vCPU-hours."]}}